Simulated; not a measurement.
{"film": "amorphous In–Ga–Zn oxide (In:Ga:Zn = 2:1:3)", "defect": "a proton", "series": "Protons in whole cells of amorphous In–Ga–Zn oxides, from film to film", "method": "Plane-wave PAW DFT in our DFT code, at the one k-point (¼, ¼, ¼) and at the film's own fixed lattice. r²SCAN found the structures, with the middle of a smooth cutoff at 330 eV in the searches and then at 540 eV. HSE06, DD-PBE0 and HISS are single points at those structures, at 510 eV. DD-PBE0 has 1/ε∞ = 0.26 of exact exchange, by the film's calculated ε∞, and HISS is a double range-separated hybrid. An even number of electrons was relaxed without spin, and then tested for a lower magnetic state in r²SCAN, but not in the hybrids. \"HSE06, relaxed\" has each structure converged again in HSE06. The search alone was at the k-point (½, ½, ½). A site is named by the metals about its O in the perfect film. The proton was relaxed from three starts on every O, and from more on the lower ones, with no anneal of the film. The hydride was relaxed in holes throughout the cell, and again about the lowest. A minimum or a hop wasn't kept if its atoms that move over 0.5 Å are 20 or more, and form a chain across the cell, and so join their own images. A glass can relax for good when it's disturbed. So at low or limiting minima the defect was undone and the film relaxed, and any gain of over 0.05 eV was added back there, and at each minimum that is nearer to that film than to the first. That test can miss a gain, so a low site may still owe some of its depth to one. It can also find a gain that a form hadn't taken, which puts that form too high. H⁻ was also searched at a few single sites of the same cell, at (¼, ¼, ¼) and with its hops. The lowest of those forms count too where, after tests for a chain and for a gain, they lie clearly under the others in r²SCAN or in a hybrid's single point. At −1, H was also searched throughout the cell as a hydroxyl beside two electrons that metals trap, mostly by drawing two metals together as the O between them made way. That search was at (¼, ¼, ¼), and passed over any form whose undoing left the glass itself lower. Each such form has its own correction for images. It had no hops, so how fast it arises is unknown. Hops between those minima were then tried in rounds, the likeliest to carry the flow first, by nudged elastic bands or from guessed saddles, and each saddle was converged and relaxed down both sides. It gets the lesser of their gains, and lies no lower than either. A converged elastic band also joins its own ends, at its top, and a low one that failed to was run longer, with twice the images. A band can step over a narrow saddle or a gain, or pass through a minimum or a hop that spans the cell, and so may join its ends too low. The search paired only minima whose O lie within 3.5 Å in the perfect film, and tried at most two hops between two O. But the film can shift two O together, so a last stage also allowed pairs whose O lie further apart, and any hop that was guessed to be low. It tried those that were likely to lower the way across, in up to six rounds. The long-range barrier is the top of the lowest way that was found from a site to its own periodic image, over the cell's lowest site, without the zero-point energy. The diffusivity D is that of one defect in equilibrium on the whole periodic network, as the mean of three axes. The search aims at the lowest way in any direction, so D is often that of one channel, which repeats from cell to cell. Rates are from harmonic transition-state theory with quantum modes and no thermal expansion, times Skodje and Truhlar's tunnelling factor for a parabolic barrier. A prefactor is one saddle's rate divided by exp(−barrier/kT), so it includes the zero-point energy, which the barrier leaves out. Every method's rate has r²SCAN's prefactor, in which any other mode within 15 cm⁻¹ of zero counts as 15. The modes are the whole cell's, at the search's settings. A site's share of the time includes its vibrations' free energy, and a rate from the lowest site counts only for that site's share. Only the sites and saddles that matter most were converged at 540 eV, and have their own hybrids and modes. The rest keep the search's energies, moved as those moved on average, though a hybrid can reorder them by a few tenths of an eV. A linear fit of ours, of the hybrids' energies to interatomic distances, then picked any further minima of charge +1 that a hybrid might put under the lowest, and up to three of those were converged too. One was passed over if it lay in another relaxed film, or if its own or a neighbour's undoing showed a gain in r²SCAN, or by that fit one of over half its depth in a hybrid. No value is the fit's. It also picked saddles to converge, where their assumed heights made a hybrid's way across seem too low or too high. A step's free energy is never taken as lower than that of either end. Where unconverged minima more than halved D in that way, the weightiest were converged too. A missed hop would make D too low, and a missed deeper site too high. A real film also has rarer and deeper sites than one cell, and other defects that trap, so fewer defects should move more slowly there. A formation energy has the Fermi level at the same method's conduction edge, with the atoms at rest, counts O from ½O₂ and H from ½H₂, and has Kumagai and Oba's correction for a charge's images, as the mean over the cell's converged structures at that charge. The level is the Fermi level at which the lowest forms that were found at the two charges tie, wherever they lie in the cell. It's counted from that edge, so one in the gap is negative. D at the edge is for the Fermi level at the conduction edge, if the proton freely becomes the cell's lowest hydride or, where that was searched, its lowest hydroxyl beside two trapped electrons, which are assumed not to move. It counts H's own three modes in each. A hydride can in fact hop, which may raise it by several decades where the (+1/−1) level is in the gap, while a lower form at −1 would lower it. In, Ga and Zn count as bonded to O within 2.65, 2.35 and 2.5 Å, and to H within 2.45, 2.2 and 2.25. A bond to O is broken or made if it passes that by 0.15 Å on both sides.", "film's_making": "The film is modelled by 7 cubic, periodic and stoichiometric cells of 162 atoms, with no surface and no hydrogen of their own. A learned potential cooled each from a melt, at 10 K/ps from 1,900 to 700 K, at no pressure. 3 more of this film's cells were dropped for beginning to crystallise. r²SCAN relaxed the cells to zero pressure, though a cube keeps a shear stress of about 1 GPa, and aged them: it put a vacancy (neutral, and +2) or a proton at each O, or a hydride beside each metal atom, relaxed, undid that and relaxed again, and kept any form that was over 0.04 eV lower with no O–O or metal–metal bond. A wider search can still find lower ones. A sputtered or ALD film isn't made so, and its structure may differ.", "known_errors": "In six cells of different compositions, r²SCAN's search went on with more starts at every O and about 70% more hops, but within its limits on which minima it pairs. That moved the barrier by at most 0.04 eV (3%), and D at 300 °C by at most 0.4 of a decade. An anneal by a learned potential, of 32 ps at up to 900 K, then led to a deeper site in two, by 0.12 and 0.18 eV (9 and 15% of the barrier, and about a decade in D), or in all six, by up to 0.5, if changes that span the cell count. In 14 cells the lowest site and the two weightiest saddles were converged again in a cell eight times as large, in r²SCAN at the lower cutoff and with no new search. The heights of 27 saddles moved by 0.12 eV (root mean square; 9% of the mean barrier), and by up to 0.3, while 1 didn't converge. None of those cells was of lowered density. Some of a site's depth in a hybrid may be a gain of the film's that r²SCAN lacks. The remaining tests were of single hops in such films. At the full cutoff and with opposite finite differences, 12 hops' r²SCAN prefactors moved by 0.08 of a decade (root mean square; 20%), but the harmonic approximation itself wasn't tested. At the same structures, 31 r²SCAN barriers differed in VASP by 0.05 eV (root mean square; 6%). Against the RPA at the same structures, 36 barriers of defects with H were on average 12% lower in r²SCAN, and 7 to 8% in HSE06 and DD-PBE0, while HISS's scattered by 12%. For 24 of bare vacancies, the root mean square difference was 5% in HSE06 and DD-PBE0, 10% in r²SCAN and 14% in HISS.", "lab_check": "For H⁺ in crystalline In₂O₃, HSE06's diffusivity at 450 °C was 6 times the measured one, within our bar of 30 times, but its activation energy was 44% (0.21 eV) too high, which misses our bar of 25%. In amorphous InGaZnO₄, HSE06's diffusivity (a geometric mean of eight cells) was off from four measured ones by a factor of 12 (from the logarithms' root mean square), within the bar of 30, being about 12 times too low at 100 °C and 19 times too high at 400. Its activation energy was 54% (0.44 eV) over the slope through those four, which misses the bar of 25%, and the other methods' were 46 to 68% over. The search was widened after the first comparison, in which HSE06 had a factor of 14 and 61%. The four are from one study, by way of a later paper's figure, of films rich in H whose ratio we took to be 1:1:1, and don't lie on one line: deuterium's slope up to 200 °C is 0.89 eV, and H's from 300 °C is 1.29. In crystalline ZnO, where we set no bar as measured slopes disagree, HSE06's diffusivity at 300 °C was about 85 times two measured ones, which traps may lower. Models of films' anneals and transistors' drift that were built on like calculations have missed their tests against measurements.", "cell": {"name": "cell 7", "atoms": "In24 Ga12 Zn36 O90", "side_Å": 12.76, "film's_density_g/cm³": 6.06, "defects_per_cm³": "5e+20"}, "search": "408 relaxations and 367 tried hops (7 of them in the last stage) gave 284 minima and 309 saddles that were kept. Of those, 6 sites and 14 tops were converged at 540 eV and kept, which in r²SCAN at 300 °C have 98% of the defect's time and 88% of the resistance. The main ones are given.", "lowest_sites": [{"site": "O 151 (GaZn3)", "hydrogen": [{"nearest_O_Å": 0.972, "next_O_Å": 2.06, "between_those_O_Å": 2.87, "nearest_O's_metals": "Zn at 2.02 Å (4 O), Zn at 2.07 Å (4 O), Zn at 2.22 Å (5 O)", "Bader_charge_e": 0.58}], "film's_change": {"furthest_move": "O by 0.82 Å", "move_over_0.5_Å": "1 O", "bonds_broken": "1 Ga–O and 1 Zn–O"}, "over_the_lowest_eV": {"r²SCAN": 0.0, "HSE06": 0.0, "DD-PBE0": 0.0, "HISS": 0.0, "HSE06, relaxed": 0.0}, "share_of_the_defect's_time_in_r²SCAN": {"100 °C": "62%", "400 °C": "42%"}}, {"site": "O 73 (InZn2)", "hydrogen": [{"nearest_O_Å": 0.979, "next_O_Å": 2.16, "between_those_O_Å": 3.12, "nearest_O's_metals": "Zn at 2.00 Å (4 O), Zn at 2.07 Å (5 O), In at 2.23 Å (6 O)", "Bader_charge_e": 0.61}], "film's_change": {"furthest_move": "O by 0.27 Å"}, "over_the_lowest_eV": {"r²SCAN": 0.02, "HSE06": 0.0, "DD-PBE0": 0.0, "HISS": 0.02, "HSE06, relaxed": 0.0}, "share_of_the_defect's_time_in_r²SCAN": {"100 °C": "27%", "400 °C": "23%"}}], "lowest_way_across_in_r²SCAN": {"steps": 11, "sites": "O 93 (In2Ga), O 140 (In3Zn), O 73 (InZn2), O 153 (Ga2Zn2), O 151 (GaZn3), O 118 (In2Zn2), O 93 (In2Ga)"}, "limiting_steps": [{"step": "the proton moves to another O", "top": "a saddle", "sites": ["In2Zn2", "In2Ga"], "H_moves_Å": 1.18, "film's_change": {"furthest_move": "Zn by 0.55 Å", "move_over_0.5_Å": "1 Zn", "bonds_broken": "1 Zn–O", "bonds_made": "1 Zn–O"}, "hydrogen": [{"nearest_O_Å": 1.089, "next_O_Å": 1.43, "between_those_O_Å": 2.43, "nearest_O's_metals": "Ga at 1.90 Å (4 O), In at 2.12 Å (6 O), In at 2.22 Å (5 O)", "Bader_charge_e": 0.62}], "atoms_within_3.5_Å_of_the_moving_H_xyz": "H 0.00 0.00 0.00; O -0.88 0.44 -0.47; O 1.21 0.17 0.75; In 0.05 2.09 0.69; Ga -2.62 -0.24 -0.15; In -0.69 0.92 -2.52; In 1.79 -1.99 1.10; O 1.22 1.72 -2.02; Zn 0.22 -2.56 -1.46; O -2.41 -0.63 1.60; Zn 1.09 0.26 2.74; O 2.11 -1.80 -1.07; Zn 2.28 -0.01 -1.93; O -0.14 -2.97 0.52; O -0.32 -1.22 -2.83; O -0.07 1.76 2.79; O 0.63 -1.60 2.95; O -2.73 -1.74 -1.21", "imaginary_wavenumber_cm⁻¹": 341, "over_the_lowest_site_eV": {"r²SCAN": 1.21, "HSE06": 1.21, "DD-PBE0": 1.22, "HISS": 1.28, "HSE06, relaxed": 1.19}, "prefactor_from_r²SCAN's_lowest_site_THz": {"100 °C": 110.0, "200 °C": 63.0, "300 °C": 44.0, "400 °C": 34.0}, "share_of_the_network's_resistance_in_r²SCAN": {"100 °C": "45%", "400 °C": "25%"}, "sets_the_barrier_in": ["r²SCAN", "HISS", "HSE06, relaxed"]}, {"step": "the proton turns on its O", "top": "a saddle", "sites": ["In3Zn"], "H_moves_Å": 2.74, "film's_change": {"furthest_move": "O by 1.14 Å", "move_over_0.5_Å": "2 O", "bonds_broken": "2 In–O", "bonds_made": "1 In–O"}, "hydrogen": [{"nearest_O_Å": 0.964, "next_O_Å": 2.23, "between_those_O_Å": 3.1, "nearest_O's_metals": "Zn at 2.01 Å (4 O), In at 2.25 Å (6 O)", "Bader_charge_e": 0.52}], "atoms_within_3.5_Å_of_the_moving_H_xyz": "H 0.00 0.00 0.00; O 0.00 -0.73 -0.63; O 0.66 0.86 1.95; In -1.43 0.47 1.93; Zn 0.43 -0.05 -2.46; In 2.45 0.68 0.27; O -2.47 -0.96 0.67; In -0.87 -2.60 0.29; O 2.17 0.81 -1.91; O 2.70 -1.22 0.94; O -2.33 1.96 0.80; O -0.71 2.92 -1.31; Ga -2.99 -0.77 -1.20; O -2.62 0.82 -1.99; O 1.97 2.88 0.17", "imaginary_wavenumber_cm⁻¹": 177, "over_the_lowest_site_eV": {"r²SCAN": 1.12, "HSE06": 1.13, "DD-PBE0": 1.14, "HISS": 1.17, "HSE06, relaxed": 1.14}, "prefactor_from_r²SCAN's_lowest_site_THz": {"100 °C": 5.9, "200 °C": 5.9, "300 °C": 6.0, "400 °C": 6.1}, "share_of_the_network's_resistance_in_r²SCAN": {"100 °C": "36%", "400 °C": "21%"}}, {"step": "the proton moves to another O", "top": "a saddle", "sites": ["In3", "In2GaZn"], "H_moves_Å": 2.33, "film's_change": {"furthest_move": "Zn by 0.62 Å", "move_over_0.5_Å": "1 Zn and 1 O", "bonds_broken": "1 Zn–O"}, "hydrogen": [{"nearest_O_Å": 1.233, "next_O_Å": 1.28, "between_those_O_Å": 2.43, "nearest_O's_metals": "In at 2.16 Å (6 O), In at 2.19 Å (6 O), In at 2.23 Å (6 O)", "Bader_charge_e": 0.6}], "atoms_within_3.5_Å_of_the_moving_H_xyz": "H 0.00 0.00 0.00; O -0.58 -0.12 -1.08; O 0.62 0.70 0.87; In 0.55 1.75 -1.11; Ga 2.12 -0.24 1.45; In -2.56 0.23 -0.29; O -1.98 -0.11 1.68; O 2.10 -1.77 0.39; O -1.28 2.52 -0.22; O 2.05 0.51 -2.00; In -1.14 1.64 2.28; Zn 2.36 -1.48 -1.70; In -1.27 -0.31 -3.19", "imaginary_wavenumber_cm⁻¹": 1287, "over_the_lowest_site_eV": {"r²SCAN": 1.4, "HSE06": 1.44, "DD-PBE0": 1.45, "HISS": 1.55, "HSE06, relaxed": 1.44}, "prefactor_from_r²SCAN's_lowest_site_THz": {"100 °C": 1300.0, "200 °C": 350.0, "300 °C": 170.0, "400 °C": 110.0}, "share_of_the_network's_resistance_in_r²SCAN": {"100 °C": "6%", "400 °C": "9%"}}, {"step": "the proton turns on its O", "top": "a saddle", "sites": ["In2Zn"], "H_moves_Å": 1.04, "film's_change": {"furthest_move": "O by 0.62 Å", "move_over_0.5_Å": "1 O", "bonds_broken": "1 In–O"}, "hydrogen": [{"nearest_O_Å": 0.973, "next_O_Å": 2.05, "between_those_O_Å": 2.91, "nearest_O's_metals": "In at 2.05 Å (5 O), Zn at 2.06 Å (5 O)", "Bader_charge_e": 0.56}], "atoms_within_3.5_Å_of_the_moving_H_xyz": "H 0.00 0.00 0.00; O 0.65 0.67 -0.27; O -1.28 -0.65 1.46; Zn 1.82 -0.94 -0.81; O 0.16 -2.04 -0.81; In -2.21 0.75 0.22; In 0.59 -0.79 2.40; In 0.21 1.86 -1.88; O 2.26 -0.98 1.14; Zn -1.30 -2.43 0.51; O -1.94 1.52 -1.68; Zn -1.11 -1.63 -2.29; O -1.61 2.46 1.26; O 0.99 1.24 2.90; O -2.62 -1.89 -1.10; Zn 3.19 0.93 0.90", "imaginary_wavenumber_cm⁻¹": 132, "over_the_lowest_site_eV": {"r²SCAN": 1.26, "HSE06": 1.21, "DD-PBE0": 1.21, "HISS": 1.21, "HSE06, relaxed": 1.21}, "prefactor_from_r²SCAN's_lowest_site_THz": {"100 °C": 3.8, "200 °C": 4.1, "300 °C": 4.3, "400 °C": 4.4}, "share_of_the_network's_resistance_in_r²SCAN": {"100 °C": "1%", "400 °C": "4%"}, "sets_the_barrier_in": ["HSE06", "DD-PBE0"]}], "long-range_barrier_eV": {"r²SCAN": 1.21, "HSE06": 1.21, "DD-PBE0": 1.21, "HISS": 1.28, "HSE06, relaxed": 1.19}, "its_range_across_methods": {"eV": 0.09, "percent_of_their_mean": 7}, "that_barrier_plus_the_lowest_site's_formation_energy_eV": {"r²SCAN": 0.01, "HSE06": 0.18, "DD-PBE0": 0.52, "HISS": 0.54, "HSE06, relaxed": 0.2}, "level_(+1/−1)_between_the_lowest_forms,_with_H⁻_alone_at_−1,_from_the_conduction_edge_eV": {"r²SCAN": 0.94, "HSE06": 0.81, "DD-PBE0": 0.47, "HISS": 0.51, "HSE06, relaxed": 0.78}, "that_level_with_the_lower_of_H⁻_and_a_hydroxyl_beside_two_trapped_electrons_eV": {"r²SCAN": 0.43, "HSE06": 0.18, "DD-PBE0": -0.15, "HISS": -0.08, "HSE06, relaxed": 0.13}, "methods_agree_on_that_one's_sign": false, "diffusivity": {"100 °C": {"log10_of_D_in_cm²/s": {"r²SCAN": -17.0, "HSE06": -17.2, "DD-PBE0": -17.3, "HISS": -17.8, "HSE06, relaxed": -17.1}, "range_in_decades": 0.8, "log10_of_D_at_the_edge": {"r²SCAN": -17.0, "HSE06": -17.2, "DD-PBE0": -21.3, "HISS": -19.9, "HSE06, relaxed": -17.1}, "proton's_over_deuteron's_in_r²SCAN": 2.1}, "200 °C": {"log10_of_D_in_cm²/s": {"r²SCAN": -13.8, "HSE06": -14.0, "DD-PBE0": -14.0, "HISS": -14.5, "HSE06, relaxed": -13.9}, "range_in_decades": 0.6, "log10_of_D_at_the_edge": {"r²SCAN": -13.8, "HSE06": -14.0, "DD-PBE0": -17.1, "HISS": -16.0, "HSE06, relaxed": -13.9}, "proton's_over_deuteron's_in_r²SCAN": 1.8}, "300 °C": {"log10_of_D_in_cm²/s": {"r²SCAN": -11.7, "HSE06": -11.9, "DD-PBE0": -11.9, "HISS": -12.2, "HSE06, relaxed": -11.8}, "range_in_decades": 0.5, "log10_of_D_at_the_edge": {"r²SCAN": -11.7, "HSE06": -11.9, "HSE06, relaxed": -11.8}, "proton's_over_deuteron's_in_r²SCAN": 1.7}, "400 °C": {"log10_of_D_in_cm²/s": {"r²SCAN": -10.3, "HSE06": -10.4, "DD-PBE0": -10.4, "HISS": -10.7, "HSE06, relaxed": -10.3}, "range_in_decades": 0.4, "log10_of_D_at_the_edge": {"r²SCAN": -10.3, "HSE06": -10.4, "DD-PBE0": -12.3, "HISS": -11.6, "HSE06, relaxed": -10.3}, "proton's_over_deuteron's_in_r²SCAN": 1.6}}, "Arrhenius_fit_of_D": {"activation_energy_eV": {"r²SCAN": 1.13, "HSE06": 1.14, "DD-PBE0": 1.15, "HISS": 1.19, "HSE06, relaxed": 1.13}, "log10_of_D0_in_cm²/s": {"r²SCAN": -1.8, "HSE06": -1.8, "DD-PBE0": -1.8, "HISS": -1.8, "HSE06, relaxed": -1.8}}, "notes": ["The defect was undone at 35 minima of charge +1, and the film gained under 0.05 eV at each."], "run_times": ["rough r²SCAN relaxations of a search, in our DFT code, 34 runs (162 atoms): 7 to 17 s each on one H200.", "rough r²SCAN searches for saddles, from guesses or nudged elastic bands, with their descents, in our DFT code, 119 runs (163 atoms): 26 to 132 s each on one H200.", "rough r²SCAN searches for saddles, from guesses or nudged elastic bands, with their descents, in our DFT code (163 atoms): 1,549 s on 4 vCPUs (AMD EPYC).", "rough r²SCAN searches for saddles, from guesses or nudged elastic bands, with their descents, in our DFT code, 7 runs (163 atoms): 134 to 1,013 s each on 8 vCPUs (AMD EPYC, Intel Xeon).", "rough r²SCAN relaxations of a search, in our DFT code, 7 runs (162 atoms): 42 to 121 s each on 8 vCPUs (Intel Xeon).", "r²SCAN relaxation and single point, in our DFT code, 6 runs (163 atoms): 12 to 16 s each on one H200.", "single points in HSE06, DD-PBE0, HISS, with the search for lower states, in our DFT code, 17 runs (163 atoms): 36 to 49 s each on one H200.", "HSE06 relaxation and single point, in our DFT code, 6 runs (163 atoms): 20 to 28 s each on one H200.", "the whole cell's rough r²SCAN force constants, by finite differences, in our DFT code, 16 runs (163 atoms): 112 to 207 s each on one H200.", "HSE06 relaxation and single point, in our DFT code (163 atoms): 23 s on one H100.", "r²SCAN relaxation and single point, in our DFT code (163 atoms): 16 s on one H100.", "r²SCAN saddle search and single point, in our DFT code, 9 runs (163 atoms): 13 to 15 s each on one H200.", "HSE06 saddle search and single point, in our DFT code, 9 runs (163 atoms): 25 to 29 s each on one H200.", "r²SCAN saddle search and single point, in our DFT code (163 atoms): 16 s on one H100.", "HSE06 saddle search and single point, in our DFT code, 4 runs (163 atoms): 29 to 68 s each on one H100.", "the molecule H₂ in each method, in our DFT code (2 atoms): 46 s on one H200.", "r²SCAN saddle search and single point, in our DFT code, 3 runs (163 atoms): 189 to 215 s each on 8 vCPUs (AMD EPYC).", "single points in HSE06, DD-PBE0, HISS, with the search for lower states, in our DFT code, 3 runs (163 atoms): 40 to 56 s each on one H100.", "the whole cell's rough r²SCAN force constants, by finite differences, in our DFT code, 3 runs (163 atoms): 143 to 165 s each on one H100."]}